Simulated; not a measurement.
{"material": "amorphous Zn₆₉W₁₉Ge₁₂ oxide", "nominal_atomic_percent": {"Ge": 4.8, "O": 60.0, "W": 7.6, "Zn": 27.6}, "how_its_cells_were_made": "The learned potential PET-MAD-S 1.6 cooled 6 melts of about 101 atoms (starting temperature 2200 to 4000 K) at 48 to 88 K/ps, with its pressure corrected to DFT's, to 45% of their starting temperature, and then to 300 K in a few ps. VASP, in r²SCAN+rVV10 without spin, then relaxed each glass's atoms and volume at 0 K. Springs kept the hot anions from pairing. So fast a quench leaves more disorder than a real glass has, and the composition may really crystallise or unmix.", "cell": "Number 6 of 6. One cell's values scatter about the glass's.", "atoms_in_the_cell": {"Ge": 5, "O": 62, "W": 8, "Zn": 28}, "structure": {"method": "A learned potential's quench, last relaxed in r²SCAN+rVV10 by our DFT code.", "cubic_cell_side_angstrom": 10.836, "positions_angstrom": {"Ge": [[0.85, 3.83, 9.69], [2.12, 3.13, 4.92], [10.83, 10.13, 7.75], [8.4, 6.38, 10.23], [4.62, 9.75, 5.04]], "O": [[1.74, 5.25, 10.28], [6.34, 10.14, 4.81], [4.0, 5.77, 0.22], [6.7, 10.36, 7.53], [9.75, 6.15, 9.2], [4.33, 1.45, 8.3], [4.94, 3.09, 10.25], [1.61, 10.1, 3.53], [4.34, 9.09, 6.6], [5.86, 9.82, 9.94], [10.63, 6.76, 6.63], [7.19, 2.59, 8.8], [7.22, 5.06, 10.06], [6.81, 7.49, 3.63], [2.0, 2.5, 9.8], [8.99, 6.15, 1.05], [7.46, 7.79, 9.81], [0.79, 5.69, 1.78], [5.89, 2.58, 6.6], [6.89, 4.44, 4.81], [2.26, 6.86, 7.89], [8.87, 10.61, 10.32], [10.63, 0.93, 1.37], [3.81, 3.4, 4.63], [1.22, 4.64, 5.0], [1.05, 9.79, 6.37], [0.15, 7.7, 3.58], [5.94, 7.48, 1.18], [9.14, 9.72, 7.48], [3.81, 0.46, 4.95], [3.67, 8.74, 0.17], [0.18, 0.98, 8.16], [2.6, 3.64, 1.55], [0.46, 9.04, 9.03], [4.97, 7.2, 9.01], [7.31, 8.04, 6.24], [1.88, 2.15, 6.42], [6.55, 1.98, 3.69], [5.28, 6.36, 5.24], [8.78, 6.2, 4.62], [7.41, 2.36, 0.92], [6.3, 4.83, 2.24], [0.26, 9.21, 0.83], [4.05, 8.95, 3.53], [7.56, 5.58, 7.1], [8.25, 0.24, 2.3], [3.71, 5.7, 2.87], [1.36, 1.93, 3.91], [8.9, 8.73, 1.85], [8.97, 9.44, 4.84], [5.95, 10.26, 1.98], [10.17, 3.54, 10.6], [2.64, 0.33, 0.91], [4.86, 1.69, 1.64], [2.87, 10.2, 8.71], [9.46, 3.63, 6.23], [2.41, 7.54, 5.06], [9.5, 3.71, 3.05], [4.74, 4.57, 8.13], [8.27, 1.08, 5.83], [0.46, 4.15, 8.04], [2.36, 7.6, 2.0]], "W": [[1.85, 8.3, 3.55], [5.44, 2.87, 8.43], [7.83, 10.24, 6.05], [9.6, 10.35, 1.08], [7.1, 6.44, 5.46], [2.6, 5.39, 1.42], [5.28, 8.2, 10.49], [6.54, 1.23, 2.04]], "Zn": [[1.62, 6.09, 6.21], [10.47, 7.45, 1.64], [7.47, 9.27, 3.1], [7.66, 3.06, 6.02], [10.2, 4.37, 1.49], [2.57, 8.73, 7.36], [3.33, 5.78, 9.09], [3.39, 2.13, 0.32], [5.63, 4.51, 0.51], [0.4, 7.18, 8.53], [9.59, 5.23, 7.4], [1.78, 0.4, 5.24], [7.65, 3.77, 3.14], [4.03, 10.19, 1.79], [4.93, 7.25, 3.09], [1.47, 0.98, 2.29], [10.08, 4.59, 4.61], [2.26, 1.23, 8.32], [7.47, 6.45, 2.18], [5.06, 4.7, 4.01], [8.32, 3.14, 10.22], [4.8, 10.33, 8.18], [10.8, 2.52, 7.02], [9.86, 7.79, 5.24], [6.24, 5.87, 8.41], [1.87, 9.78, 10.43], [5.01, 1.94, 5.05], [7.79, 9.59, 9.06]]}}, "density": {"method": "The volume that VASP's r²SCAN+rVV10 gave after the learned potential's quench.", "known_error": "It was 4% from the measured density (root mean square) in 45 oxide glasses and dense films.", "g_per_cm3": 6.08}, "thermal_conductivity": {"method": "Calculated by the harmonic theory of Allen and Feldman, in r²SCAN+rVV10 without spin, by our plane-wave PAW DFT code. That relaxed the cell's atoms again at its volume, to 0.003 eV/Å, and found its force constants by perturbation theory, at 500 eV and Γ. They were interpolated to 4×4×4 wavevectors, with the long-ranged forces of the Born charges. A mode's diffusivity sums its couplings to the others by the heat flux, and we gave that sum's delta function a Gaussian's standard deviation of 0.93 meV, which is four spacings of the lower half of the modes. The modes have Bose–Einstein statistics, and the structure is frozen at every temperature. Anharmonicity, the long free paths of sound waves, any electrons' heat and a film's interfaces are left out.", "known_error": "It usually reads low, and it failed its check on films. For about 55 bulk oxide glasses at room temperature, it gave a median 0.8 of the measured value, and 0.65 to 1.1 for eight in ten. About a quarter of those were measured as diffusivities, which we multiplied by our own heat capacities. For 19 oxide and nitride films the median was 0.8 too, but that range was 0.5 to 1.6, and it predicted the changes between one laboratory's films no better than assuming none. In–Zn and In–Ga–Zn oxides read 0.45 to 0.75, and no oxide of Hf or Zr could be checked. Other temperatures are nearly unchecked, and the cold values can be much lower still, as Si₃N₄'s was at 100 K.", "at_300_k_w_per_m_k": 0.665, "along_x_y_and_z_at_300_k_w_per_m_k": [0.761, 0.62, 0.613], "by_temperature_w_per_m_k": {"100 K": 0.397, "150 K": 0.508, "200 K": 0.58, "250 K": 0.63, "300 K": 0.665, "400 K": 0.71, "500 K": 0.735, "600 K": 0.751}}, "dielectric_response": {"method": "Perturbation theory in r²SCAN+rVV10 by our DFT code, on a shifted 2×2×2 mesh, with the ions' part from the harmonic modes at Γ. One soft mode can dominate that part in a cell.", "known_error": "These weren't themselves checked against measurements. In 356 oxide cells both constants were a median 2% above those of a method in VASP, whose static constant erred by about 25% against measured oxides. That one was 1.6 to 1.8 times too high for five of nine films with much La or Zr, and only 0.4 to 0.6 of the four highest measured constants, those of Nb₂O₅, SrTa₂O₆, LaLuO₃ and a bismuth borate.", "electronic_dielectric_constant": 3.98, "static_dielectric_constant": 14.7, "mean_born_charges_e": {"Ge": 3.32, "O": -2.0, "W": 5.48, "Zn": 2.27}}, "run_times": ["r²SCAN+rVV10 relaxation, perturbation theory with a field and Allen–Feldman sums in our DFT code (103 atoms): 671 s on 16 vCPUs (AMD EPYC)."]}